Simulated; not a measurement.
{"formula": "SrTa2O6", "space_group": "P4/mmm", "property": "lattice thermal conductivity", "of": {"temperature_K": 300}, "method": {"name": "the phonons' Boltzmann equation with three-phonon, four-phonon and isotope scattering, and wave-like tunnelling between branches, on forces from r²SCAN", "program": "The DFT code, phono3py 4.13 and FourPhonon 1.3, with our own scripts for the force constants", "known_error": "In our test of r²SCAN near 300 K on 44 crystals that are bonded in three dimensions, it lay typically 13% above single crystals' measured values and 50% above polycrystals', and one in ten was off by a factor of 2."}, "notes": ["The crystal is taken as perfectly ordered, and any mixing of its elements on one kind of site, as in a solid solution, would usually lower the conductivity, and greatly if their masses differ widely.", "The conductivity is a mean over directions, for the perfect lattice as it is at 0 K, whether or not that survives to this temperature.", "The force constants were fitted to the forces in 86 randomly displaced supercells, with Born charges found by perturbation theory with r²SCAN.", "The strongest bonds set the cubic forces' share, which says little of a loosely held atom.", "The carriers' medians are weighted by the heat that each mode carries, and that of the free path needn't be the product of the other two. These medians follow whichever modes still carry the heat, so more scattering can raise them.", "Branches are counted from the lowest at each wavevector.", "The phonons' mesh has 1,183 wavevectors, and a listed mode's share of the heat is that of all its equivalent wavevectors together. The modes nearest Γ also stand for the longer waves that the mesh misses, so their shares, and those of the lowest frequencies, depend on the mesh.", "Tunnelling between branches is in the conductivity, and is left out of the shares of the heat and of the medians.", "The grains' walls are taken to scatter every phonon. The values by axis within one grain have the bulk crystal's tunnelling.", "Wavevectors q are in the reciprocal axes of the conventional cell.", "The values leave out spin–orbit coupling.", "The remaining notes are on the crystal's structure and ground state.", "The gap in r²SCAN is typically 20 to 30% too narrow, by our tests."], "values": {"conductivity_W_per_m_K": 8.4, "conductivity_by_axis_W_per_m_K": {"a": 9.3, "b": 9.3, "c": 6.4}, "isotopically_pure_conductivity_W_per_m_K": 8.4, "conductivity_in_100_nm_grains_W_per_m_K": 6.9, "conductivity_by_axis_within_one_100_nm_grain_W_per_m_K": {"a": 7.8, "b": 7.8, "c": 5.1}, "frequency_below_which_heat_is_carried_in_100_nm_grains_cm-1": {"50%": 131, "90%": 322}, "percent_of_heat_by_the_lowest_three_branches_in_100_nm_grains": 40, "lattice_thermal_diffusivity_mm2_per_s": 3.5, "isochoric_heat_capacity_MJ_per_m3_K": 2.38, "heat_carriers": {"median_free_path_nm": 9.4, "median_speed_km_per_s": 3.5, "median_lifetime_ps": 2.7, "percent_of_heat_capacity_that_carries_half_the_heat": 4.9}, "frequency_below_which_heat_is_carried_cm-1": {"50%": 102, "90%": 297}, "percent_of_heat_by_frequency_cm-1": {"0 to 50": 17, "50 to 100": 32, "100 to 150": 17, "150 to 200": 10, "200 to 250": 8, "250 to 300": 6, "300 to 350": 4, "350 to 400": 3, "over 400": 4}, "percent_of_heat_by_branch": {"1": 17, "2": 18, "3": 13, "4": 7, "5": 6, "6": 6, "7 to 27": 34}, "modes_that_carry_the_most_heat": [{"branch": 1, "at": "q = (1/13, 0, 0)", "equivalent_wavevectors": 4, "frequency_cm-1": 19, "speed_km_per_s": 3.2, "lifetime_ps": 77, "percent_of_heat": 2.3}, {"branch": 3, "at": "q = (1/13, 0, 0)", "equivalent_wavevectors": 4, "frequency_cm-1": 50, "speed_km_per_s": 7.3, "lifetime_ps": 11, "percent_of_heat": 1.7}, {"branch": 2, "at": "q = (0, 0, 1/7)", "equivalent_wavevectors": 2, "frequency_cm-1": 16, "speed_km_per_s": 2.5, "lifetime_ps": 210, "percent_of_heat": 1.6}, {"branch": 1, "at": "q = (0, 0, 1/7)", "equivalent_wavevectors": 2, "frequency_cm-1": 16, "speed_km_per_s": 2.5, "lifetime_ps": 210, "percent_of_heat": 1.6}, {"branch": 2, "at": "q = (1/13, 0, 0)", "equivalent_wavevectors": 4, "frequency_cm-1": 22, "speed_km_per_s": 3.0, "lifetime_ps": 62, "percent_of_heat": 1.6}, {"branch": 1, "at": "q = (1/13, 0, 1/7)", "equivalent_wavevectors": 8, "frequency_cm-1": 27, "speed_km_per_s": 2.8, "lifetime_ps": 43, "percent_of_heat": 1.6}, {"branch": 3, "at": "q = (1/13, 0, 1/7)", "equivalent_wavevectors": 8, "frequency_cm-1": 58, "speed_km_per_s": 6.2, "lifetime_ps": 8.7, "percent_of_heat": 1.6}, {"branch": 3, "at": "q = (1/13, 1/13, 1/7)", "equivalent_wavevectors": 8, "frequency_cm-1": 68, "speed_km_per_s": 5.5, "lifetime_ps": 8.4, "percent_of_heat": 1.1}], "heat_capacity_weighted_anharmonic_linewidth_percent_of_frequency": 2.9, "cubic_forces_at_classical_thermal_displacements_percent_of_harmonic": 13, "four_phonon_percent_of_heat_carrying_phonons_scattering": 13, "tunnelling_percent_of_conductivity": 8}, "structure": {"cell": {"a": 3.932, "c": 7.969}, "sites": [["Sr", "1a", 0, 0, 0], ["Ta", "2h", 0.5, 0.5, 0.2605], ["O", "1c", 0.5, 0.5, 0], ["O", "1d", 0.5, 0.5, 0.5], ["O", "4i", 0, 0.5, 0.2334]], "relaxed_in": "r²SCAN", "starting_structure": "a calculated one from the Open Quantum Materials Database"}, "ground_state": {"method": "r²SCAN", "program": "dft", "energy_above_hull_meV_per_atom": 27, "magnetic_order": "none"}, "notes_on_the_results": {"notes": ["The conductivity would be 15% higher without four-phonon scattering, and 2% lower in the relaxation-time approximation.", "Our own correction for the longest sound waves, which phono3py's mesh samples poorly, gives 6% of the conductivity.", "Tunnelling isn't calculated again for the mean values without four-phonon scattering, with one isotope of each element and in grains, but is held at 0.64 W/(m K).", "By the fitted force constants, the lowest optical mode at Γ is 68 cm⁻¹, moving the atoms mostly perpendicular to c, with 98% of its kinetic energy on Ta; and the lowest mode of the waves that double the cell, at Z, is 38 cm⁻¹, moving the atoms mostly perpendicular to c, with 70% of its kinetic energy on Ta, 19% on Sr and 10% on O. Under 40 cm⁻¹ the fit can be off by tens of cm⁻¹, and can hide a weak instability.", "A separate calculation of its harmonic spectrum, by frozen waves, found no imaginary mode at its own wavevectors.", "The remaining notes are on the crystal's structure and ground state.", "The crystal lies 27 meV per atom above another structure of this formula, a measured one (COD 1534928) in space group Pnma."]}, "run_times": {"this_property": ["Drawing of randomly displaced supercells: 1 s on 4 vCPUs (Intel Xeon).", "r²SCAN single point, 88 runs: from 11 s (27 atoms, 12 k-points) to 49 s (45 atoms, 2×2×2 k-mesh) on 4 vCPUs (AMD EPYC), summing to 34 min.", "r²SCAN single point, 2 runs (45 atoms, 10 k-points): 9 to 13 s each on 16 vCPUs (AMD EPYC).", "r²SCAN DFPT permittivity and Born charges with their ground state (9 atoms, 64 k-points, further k-points of its own for the field's response): 21 s on 4 vCPUs (AMD EPYC).", "phono3py and FourPhonon, phonon Boltzmann transport with three-phonon scattering and randomly sampled four-phonon processes, after a fit of force constants to given forces (9 atoms, 1,183 three-phonon q-points): 4.5 min on 16 vCPUs (AMD EPYC).", "Together these used 3.6 vCPU-hours."]}}